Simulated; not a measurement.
{"formula": "LaMg3Bi3", "space_group": "R-3", "property": "point defect", "of": {"defect": "interstitial H"}, "method": {"name": "HSE06 supercell at one k-point, with the atoms held where r²SCAN+rVV10 left them after a search in PBEsol, and corrected for its size", "program": "VASP 6.6.1, with our DFT code for the band gap and the permittivities, our DFT code for the step to the valence-band top, and pydefect 0.10.1 for the correction", "known_error": "Hydrogen's levels were 0.09 eV from measured ones on average in eight semiconductors. Any check of this hybrid's levels against measurement, here or in the notes, used r²SCAN's step from the supercell's highest filled level to the valence-band top. None was repeated with the hybrid's own step, which is used here. That step is calculated in our DFT code, and is taken to be the same in VASP."}, "notes": ["Charges from +1 to −3 were calculated, in a supercell of 56 atoms whose images lie 12.2 Å apart. There, at one mean-value k-point, away from Γ, VASP relaxed 14 defect structures with PBEsol, and then, with r²SCAN+rVV10, the best at each charge that the defect held. A relaxation stops, often at its first step in the second functional, once it is predicted to gain under 4 meV more in the first or 8 meV in the second, and that gain is counted. One that runs out of steps may have up to 50 meV left. The size correction (after Kumagai and Oba) uses a static permittivity of 18 to 24 by axis.", "Only its likeliest places were calculated, so a lower one may have been missed. Only the nearest neighbours are listed, so longer bonds may be left out.", "The remaining notes are on the crystal's structure and ground state.", "Without spin–orbit coupling, the gap in r²SCAN+rVV10 of a compound of Pb, Bi or Po can be far wider than the real one, as it is in PbTe and Bi₂Te₃.", "With spin–orbit coupling a gap in r²SCAN+rVV10 is usually too narrow, so it needn't be nearer the real one than the gap without."], "caution": "Some of these results are doubtful; see the notes after them.", "values": {"host_band_gap_eV": 1.04, "stable_charges": [1, 0, -1], "transition_levels": [{"charges": "+1/0", "above_valence_band_eV": 0.0, "below_conduction_band_eV": 1.04}, {"charges": "0/-1", "above_valence_band_eV": 0.01, "below_conduction_band_eV": 1.03, "kind": "shallow acceptor"}]}, "structure": {"cell": {"a": 8.25, "c": 22.95}, "sites": [["La", "6c", 0, 0, 0.1663], ["Mg", "18f", 0.0022, 0.3343, 0.6235], ["Bi", "18f", 0.0014, 0.3319, 0.42]], "relaxed_in": "r²SCAN+rVV10", "starting_structure": "a guess, made by putting other elements into another crystal's structure, and relaxing or resizing it with learned potentials"}, "ground_state": {"method": "r²SCAN+rVV10", "program": "our DFT code", "energy_above_hull_meV_per_atom": 0, "magnetic_order": "none"}, "notes_on_the_results": {"notes": ["VASP then ran HSE06 on four of the defect's structures and on the perfect cell, with the atoms held. Those are the states that were stable in r²SCAN or might become so, and the hybrid hasn't tested any other charge. The valence-band top is the perfect cell's highest level, moved by HSE06's own step from its k-point to the true top, and the gap of 1.0 eV is HSE06's by our DFT code. These values leave out spin–orbit coupling, which narrows the ground state's gap by 0.48 eV. The step from the perfect cell's highest filled level to the valence-band top is 0.21 eV, by two HSE06 runs in our DFT code on r²SCAN+rVV10's structures: the perfect supercell at its one k-point, and the crystal's own cell on a k-mesh. Having only one k-point shifts that level, usually downwards through the exact exchange, and counting the step from it cancels that error.", "As the Fermi level rises through the gap, the defect's charge goes from +1 to 0, then −1. (+1/0) lies 0.00 eV above the valence-band top and 1.04 eV below the conduction-band bottom. (0/−1) is shallow: no deeper state of its hole was found, and a hydrogen-like model with a calculated band mass of 0.35 free-electron masses binds it by roughly 0.012 eV.", "Counting from the valence-band top, the study from r²SCAN+rVV10's energies, in the same gap, has (0/−1) shallow, about 0.012 eV from the valence-band top by a hydrogen-like model.", "At a charge of +1, it has 1 Bi at 1.93 Å and 1 Mg at 2.12 Å. At a charge of −1, it has 1 Mg at 2.02 Å and 2 La at 2.32 Å.", "In HSE06 some of the charge is in a band at a charge of 0, so that state is left out.", "Much of the conduction-band bottom lies on La, whose 4f levels r²SCAN+rVV10 misplaces, so the defect's levels are less sure than usual.", "These further numbers aren't settled. A state at a charge of 0 isn't counted, since some of the charge is in a band. If it is counted, then by HSE06's own states, at +1, 0, −1 and −2, (0/−1) lies 0.03 eV inside the valence band. The energy of so spread a hole depends on the cell. At its one k-point, the perfect crystal's highest filled level lies 0.21 eV below the valence-band top, and the hole gains up to 0.07 eV by exchange with itself.", "A shallow level's depth isn't the hybrid's own, since the model takes its mass and permittivity from the study in r²SCAN. The level (+1/0) lies so near the valence-band top that the charge +1 may not be stable."]}, "run_times": {"this_property": ["Our DFT code, r²SCAN single point, 2 runs (14 atoms): 7 s (25 k-points) and 18 s (98 k-points) on 4 vCPUs (AMD EPYC).", "Our DFT code, r²SCAN single point with band energies, 2 runs (14 atoms, 25 k-points): 8 s (bands at 32 k-points) and 15 s (bands at 44 k-points) on 16 vCPUs (AMD EPYC).", "Our DFT code, r²SCAN single point with band energies (14 atoms, 25 k-points, bands at 15 k-points): 11 s on 4 vCPUs (AMD EPYC).", "Our DFT code, HSE06 single point with band energies (14 atoms, 50 k-points, bands at 1 k-point): 2.5 min on 16 vCPUs (AMD EPYC).", "Our DFT code, r²SCAN single point with band energies (14 atoms, 50 k-points, bands at 4 k-points): 26 s on 4 vCPUs (Intel Xeon).", "Our DFT code, r²SCAN DFPT Γ-point phonons, permittivity and Born charges with their ground state (14 atoms, 4×4×4 k-mesh, 6×6×6 k-mesh for the density and further k-points of its own for the field's response): 3.4 min on 16 vCPUs (AMD EPYC).", "pydefect, finite-size charge corrections, 18 runs: 2 to 3 s each on 4 vCPUs, summing to 39 s.", "Our DFT code, HSE06 single point of the perfect supercell for the step to the valence-band top (56 atoms, 1 k-point): 94 s on 16 vCPUs (Intel Xeon).", "Our DFT code, HSE06 single point with band edges for the step to the valence-band top (14 atoms, 64 k-points): 80 s on 16 vCPUs (Intel Xeon).", "Its runs, timed or not, include those on the perfect crystal, and the semilocal search for the defect's structures."]}}